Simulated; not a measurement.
{"formula": "AlSiAsS", "space_group": "P3m1", "property": "band gap under pressure", "method": {"name": "r²SCAN+rVV10, from cells of slightly less and more volume with the shape and atoms relaxed, at 0 K", "program": "dft", "known_error": "In our tests of r²SCAN on nine mostly stiff crystals without moments, the gap's dE/d ln V was on average 1.0 eV from the measured one and its dE/dP 7 meV per GPa, though a soft crystal's error per GPa can be many times that."}, "notes": ["Its molecules, chains or layers are only weakly bound to one another, so the modulus, and any slope per GPa, is rough.", "The remaining notes are on the crystal's structure and ground state.", "The gap in r²SCAN+rVV10 is typically 20 to 30% too narrow, by our tests."], "structure": {"cell": {"a": 3.641, "c": 7.882}, "sites": [["Al", "1a", 0, 0, 0], ["Si", "1a", 0, 0, 0.3082], ["As", "1b", "1/3", "2/3", 0.4474], ["S", "1c", "2/3", "1/3", 0.8759]], "relaxed_in": "r²SCAN+rVV10", "starting_structure": "a calculated one from the Alexandria database"}, "values": {"gap_slope_with_pressure_meV_per_GPa": -296, "gap_slope_with_log_volume_eV": 7.3, "least_direct_gap_slope_with_log_volume_eV": 2.49, "hydrostatic_bulk_modulus_GPa": 24.6}, "ground_state": {"method": "r²SCAN+rVV10", "program": "dft", "energy_above_hull_meV_per_atom": 102, "band_gap_eV": 1.34, "magnetic_order": "none"}, "notes_on_the_results": {"notes": ["With 2% less and more volume (steps of 0.02 in ln V), and the shape and atoms relaxed, the pressure changes by +0.55 and −0.43 GPa, which is a bulk modulus of 24.6 GPa. Each 1% of volume changes a by 0.09% and c by 0.82%.", "The r²SCAN+rVV10 gap changes by −151 meV when squeezed and by +140 meV when stretched, so dE/d ln V is 7.30 eV and dE/dP is −296.5 meV per GPa.", "The least direct gap changes by −52 meV when squeezed and by +48 meV when stretched, so its dE/d ln V is 2.49 eV and its dE/dP is −101.3 meV per GPa."]}, "run_times": {"this_property": ["r²SCAN+rVV10 relaxation in a fixed cell, 5 runs (4 atoms, 500 k-points): from 9 s (1 step) to 41 s (6 steps) on 4 vCPUs (AMD EPYC), summing to 1.7 min.", "r²SCAN+rVV10 single point with band energies, 3 runs (4 atoms, 144 k-points, bands at 54 k-points): 6 to 7 s each on 4 vCPUs (AMD EPYC), summing to 19 s.", "Together these used 8.2 vCPU-minutes."]}}